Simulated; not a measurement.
{"formula": "W3MoTe2Se6", "space_group": "P-6m2", "property": "quasiparticle band gap", "method": {"name": "G₀W₀ from r²SCAN, without phonons or spin–orbit coupling, but for the values that name the coupling", "program": "dft", "known_error": "In our tests on nine chalcogenides, nitrides and silicides of early transition metals, G₀W₀ from r²SCAN missed the measured gap by 0.15 eV on average, and was usually too wide."}, "notes": ["The quasiparticles' weights and the gaps between the same states are interpolated between the mesh's points, where other states can leak into them, and so are only rough.", "For the gap with spin–orbit coupling, each band edge is moved as the coupling moves it in r²SCAN.", "The DFT code gives the quasiparticle levels, and our own scripts extrapolate them in plane waves and k-points and interpolate them onto a denser mesh of k-points.", "Coordinates of k are in the reciprocal axes of the conventional cell."], "caution": "Some of these results are doubtful; see the notes after them.", "structure": {"cell": {"a": 3.354, "c": 26.874}, "sites": [["W", "1a", 0, 0, 0], ["W", "2h", "1/3", "2/3", 0.2429], ["Mo", "1b", 0, 0, 0.5], ["Te", "2h", "1/3", "2/3", 0.4305], ["Se", "2g", 0, 0, 0.1816], ["Se", "2g", 0, 0, 0.3042], ["Se", "2h", "1/3", "2/3", 0.0613]], "relaxed_in": "r²SCAN+rVV10", "starting_structure": "a calculated one from the Alexandria database"}, "values": {"band_gap_eV": 1.1, "gap_type": "indirect, but nearly direct", "valence_top_at": "K", "conduction_bottom_at": "near k = (0.19, 0.19, 0)", "least_direct_gap_eV": 1.12, "least_direct_gap_at": "K", "numerical_error_eV": 0.07, "quasiparticle_weight_at_valence_top": 0.74, "quasiparticle_weight_at_conduction_bottom": 0.76, "gap_between_the_same_states_in_r²SCAN_eV": 0.97, "gap_between_the_same_states_with_bare_exchange_eV": 5.1, "band_gap_with_spin_orbit_eV": 0.98, "gap_type_with_spin_orbit": "direct, or nearly so", "conduction_bottom_with_spin_orbit_at": "K", "least_direct_gap_with_spin_orbit_eV": 0.98}, "ground_state": {"method": "r²SCAN+rVV10", "program": "dft", "energy_above_hull_meV_per_atom": 26, "band_gap_eV": 0.83, "band_gap_with_spin_orbit_eV": 0.8, "magnetic_order": "none"}, "notes_on_the_results": {"notes": ["G₀W₀ starts from r²SCAN without rVV10, whose gap on this structure is 0.84 eV.", "Other k-points, in another valley or along a flat band, lie so near an edge in energy that whether the gap is direct is too close to tell. Taken at face value, the valence band is 0.04 eV lower at L than at K, and the conduction band is 0.02 eV higher at H than at a point near k = (0.19, 0.19, 0).", "In r²SCAN+rVV10 the valence-band top is at M, where G₀W₀'s band is too near its own top to tell which is higher.", "In r²SCAN, G₀W₀'s two edge states come out about 0.1 eV farther apart than r²SCAN's own band edges, either because they are other states or because their levels are interpolated.", "On 48 k-points, with the screening and the empty bands cut off at 100 eV, G₀W₀'s gap is an unconverged 1.14 eV. Extrapolating the mesh, from 25 and 48 points, changes that by −0.04 eV. Extrapolating the basis, by runs with harder PAW files and cutoffs of up to 260 eV on a coarser mesh, and by a remainder that is fitted to higher cutoffs in small cells, changes it by 0.00 eV. An edge lies between the mesh's points, where the correction is interpolated. The numerical error is about ±0.07 eV, mostly from the basis.", "The remaining notes are on the crystal's structure and ground state.", "Learned potentials relaxed some other structures of this formula and put them higher, and DFT didn't calculate them, so one may still be lower."]}, "run_times": {"this_property": ["G₀W₀@r²SCAN quasiparticle energies with their ground state, 3 runs (12 atoms): from 77 s (16 k-points, 686 bands, 100 eV screening cutoff) to 2.3 min (16 k-points, 753 bands, 105 eV screening cutoff) on 4 vCPUs (Intel Xeon), summing to 5.7 min.", "G₀W₀@r²SCAN quasiparticle energies with their ground state, 2 runs (12 atoms): 97 s (48 k-points, 686 bands, 100 eV screening cutoff) and 2.8 min (16 k-points, 1,373 bands, 165 eV screening cutoff) on 16 vCPUs (Intel Xeon).", "G₀W₀@r²SCAN quasiparticle energies with their ground state (12 atoms, 16 k-points, 2,605 bands, 260 eV screening cutoff): 6.4 min on 60 vCPUs (Intel Xeon).", "r²SCAN+rVV10 single point with band energies, 2 runs (12 atoms, 162 k-points): 33 s (bands at 3 k-points) and 39 s (bands at 9 k-points) on 4 vCPUs (Intel Xeon).", "r²SCAN single point, 2 runs (12 atoms): 11 s (49 k-points) and 33 s (242 k-points) on 4 vCPUs (AMD EPYC).", "r²SCAN single point with band energies (12 atoms, 162 k-points, bands at 66 k-points): 15 s on 16 vCPUs (AMD EPYC).", "r²SCAN single point with band energies (12 atoms, 162 k-points, bands at 24 k-points): 31 s on 4 vCPUs (AMD EPYC).", "r²SCAN+SOC single point with band energies (12 atoms, 64 k-points, with a search for the band edges over many further k-points): 32 s on 16 vCPUs (Intel Xeon).", "r²SCAN single point with band energies (12 atoms, 162 k-points, bands at 3 k-points): 30 s on 4 vCPUs (Intel Xeon).", "Together these used 8.4 vCPU-hours."]}}